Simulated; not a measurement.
{"formula": "Ba2TiSe4", "space_group": "Pnma", "property": "spin–orbit splittings at the band edges", "method": {"name": "r²SCAN with spin–orbit coupling", "program": "dft", "known_error": "In our tests on 11 semiconductors with no atom heavier than tellurium, r²SCAN's split-off energies were typically 5% under the measured ones (in Carrier and Wei, arXiv:cond-mat/0403409), while its gaps are usually too narrow, and its spin splittings have had only one test against measurement (Sakano et al., arXiv:1205.3005)."}, "notes": ["The bands, and so the gap, were made self-consistent with spin–orbit coupling, with no atom moved.", "The crystal has an inversion, which with time reversal keeps every level twofold, so no band's spins are split.", "The remaining notes are on the crystal's structure and ground state.", "The gap in r²SCAN+rVV10 is typically 20 to 30% too narrow, by our tests."], "caution": "The crystal's structure or ground state is in some doubt; see the notes after the results.", "values": {"r²SCAN_gap_without_the_coupling_eV": 1.94, "r²SCAN_gap_with_the_coupling_eV": 1.92, "valence_top_at": "Γ", "conduction_bottom_at": "Γ", "valence_spin_splitting_meV": 0, "valence_spin_splitting_coefficient_α_eV_Å": 0, "conduction_spin_splitting_meV": 0, "conduction_spin_splitting_coefficient_α_eV_Å": 0}, "structure": {"cell": {"a": 9.431, "b": 7.07, "c": 12.819}, "sites": [["Ba", "4c", 0.0262, 0.25, 0.1695], ["Ba", "4c", 0.3704, 0.25, 0.9184], ["Ti", "4c", 0.2724, 0.25, 0.573], ["Se", "4c", 0.0226, 0.25, 0.9054], ["Se", "4c", 0.1915, 0.25, 0.398], ["Se", "8d", 0.1648, 0.5114, 0.6519]], "relaxed_in": "r²SCAN+rVV10", "starting_structure": "a guess, made by putting other elements into another crystal's structure, and relaxing or resizing it with learned potentials"}, "ground_state": {"method": "r²SCAN+rVV10", "program": "dft", "energy_above_hull_meV_per_atom": 10, "magnetic_order": "none"}, "notes_on_the_results": {"notes": ["Without the coupling, neither edge is a threefold level that lies clear of the other bands, so no split-off energy is given.", "The remaining notes are on the crystal's structure and ground state.", "The crystal lies 10 meV per atom above another structure of this formula, one from Alexandria in space group P2_1/m."]}, "run_times": {"this_property": ["r²SCAN single point (28 atoms, 12 k-points): 20 s on 4 vCPUs (Intel Xeon).", "r²SCAN single point (28 atoms, 48 k-points): 26 s on 16 vCPUs (Intel Xeon).", "r²SCAN single point with band energies (28 atoms, 12 k-points, bands at 47 k-points): 54 s on 16 vCPUs (Intel Xeon).", "r²SCAN single point with band energies (28 atoms, 12 k-points, bands at 4 k-points): 30 s on 4 vCPUs (Intel Xeon).", "r²SCAN+SOC single point with band energies (28 atoms, 12 k-points, with a search for the band edges over many further k-points): 81 s on 16 vCPUs (Intel Xeon).", "Together these used 46 vCPU-minutes."]}}